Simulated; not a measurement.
{"formula": "CdZnGe2P4", "space_group": "I-4", "property": "surface energy and band edges", "of": {"face": "(1 1 0)", "terminations": ["P, with ZnGe at 0.12 Å beneath it as cut", "CdGeP2, with P at 1.85 Å beneath it as cut"]}, "method": {"name": "r²SCAN on a slab, with HSE06 for the band edges that are marked so", "program": "dft", "known_error": "In our tests on ten faces, ionisation energies were on average 0.4 eV off in HSE06 and 0.8 in r²SCAN, and up to 1.1 and 1.7 too low (MgO), and seven faces' affinities 0.3 and 0.4 eV off on average, and up to 0.9 and 1.2; the surface energy is untested."}, "notes": ["The band edges are the crystal's own, and leave out the face's states in the gap, which either side may hold.", "The cut breaks 4.7 Ge–P (2.33 to 2.35 Å), 2.3 Cd–P (2.53 Å) and 2.3 Zn–P (2.39 Å) bonds per nm², for the two new faces together.", "The slab's two sides differ, so its energy and stress are their means, and any pair of numbers is in the order of the terminations.", "The slab is bare and stoichiometric. A learned potential (PET-OMat) chose its cut and starting positions, from which r²SCAN relaxed it, with its middle held. A reconstruction may have been missed.", "The remaining notes are on the crystal's structure and ground state.", "The gap in r²SCAN is typically 20 to 30% too narrow, by our tests."], "values": {"mean_surface_energy_J_per_m2": 0.79, "ionisation_energy_eV": [5.52, 5.35], "electron_affinity_eV": [4.16, 3.99], "ionisation_energy_hse06_eV": [5.76, 5.59], "electron_affinity_hse06_eV": [3.91, 3.74], "empty_surface_states_below_conduction_bottom_eV": 0.48, "mean_tensile_surface_stress_averaged_over_directions_N_per_m": 0.8, "outer_atoms_move_out_from_slab_middle_A": [{"P": 0.37}, {"P": {"least": 0.05, "greatest": 0.27}, "Cd": -0.33, "Ge": -0.45}]}, "structure": {"cell": {"a": 5.594, "c": 10.817}, "sites": [["Cd", "2a", 0, 0, 0], ["Zn", "2c", 0, 0.5, 0.25], ["Ge", "2b", 0, 0, 0.5], ["Ge", "2d", 0, 0.5, 0.75], ["P", "8g", 0.2311, 0.2379, 0.6302]], "relaxed_in": "r²SCAN", "starting_structure": "a calculated one from the Open Quantum Materials Database", "slab": {"atoms": 40, "thickness_A": 19.8, "surface_cell": {"a": 6.7, "b": 6.7, "gamma": 107.6}}}, "ground_state": {"method": "r²SCAN", "program": "dft", "energy_above_hull_meV_per_atom": 12, "magnetic_order": "none"}, "run_times": {"this_property": ["The learned potential PET-OMat, first guess at the structure, which DFT may not use (8 atoms): 10 s on 4 vCPUs (AMD EPYC).", "The learned potential PET-OMat, screening and relaxations of candidate slabs, 3 runs (at most 128 atoms): from 64 s (1 face) to 3.6 min (14 faces) on 16 vCPUs, summing to 5.8 min.", "r²SCAN relaxation in a fixed cell, 6 runs (cell with vacuum): from 18 s (32 atoms, 6 k-points, 6 steps) to 80 s (64 atoms, 8 k-points, 5 steps) on 16 vCPUs (AMD EPYC), summing to 4.6 min.", "r²SCAN single point, 8 runs: from 6 s (8 atoms, 63 k-points) to 49 s (32 atoms, 6 k-points, cell with vacuum) on 4 vCPUs (AMD EPYC), summing to 3.4 min.", "r²SCAN single point, 11 runs: from 18 s (32 atoms, 16 k-points, cell with vacuum) to 94 s (64 atoms, 18 k-points, cell with vacuum) on 16 vCPUs (AMD EPYC), summing to 7.4 min.", "r²SCAN single point with band energies, 3 runs (cell with vacuum): from 53 s (40 atoms, 9 k-points, bands at 20 k-points) to 3.0 min (64 atoms, 18 k-points, bands at 22 k-points) on 16 vCPUs (AMD EPYC), summing to 5.0 min.", "r²SCAN single point with band energies, 2 runs (8 atoms, bands at 1 k-point): 10 s (4×4×4 k-mesh) and 12 s (5×5×5 k-mesh) on 4 vCPUs (AMD EPYC).", "HSE06 single point with band energies (8 atoms, 5×5×5 k-mesh, bands at 2 k-points): 27 s on 16 vCPUs (AMD EPYC).", "HSE06 single point, 3 runs (cell with vacuum): from 2.4 min (24 atoms, 4 k-points) to 29 min (48 atoms, 6 k-points) on 16 vCPUs (AMD EPYC), summing to 42 min.", "Together these used 18 vCPU-hours.", "These runs were for 4 cuts of its faces together."]}}